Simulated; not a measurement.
{"film": "MoSi2", "face": "tetragonal MoSi₂(110)", "precursor": "Mo(C6H6)2", "co_reactants": ["SiHCl3", "H2"], "abbreviations": {"C6H6": "benzene, C6H6"}, "about": "A calculated cycle of thermal atomic layer deposition (ALD), in growth on one face of the film itself, so it says nothing of nucleation on another material. Its values are calculated, and use a measurement only where they say so. The precursor and the process may never have been tried, and volatility wasn't calculated. * marks an adsorbed species, (g) a gas and (s) a solid. Formulas show which atoms are joined, and no multiple bonds.", "caveat": "In rev-vdW-DF2's tests of this slab with Cl, CO and an adatom, a finer k-mesh than the energies' moved an energy of adsorption by up to 0.005 eV (0.2%), a wider cell (where the site was the same) by 0.007 eV (0.3%), and more held layers by 0.04 eV (2.1%), where the percentages are of those energies' mean size. The film is taken to be this form of the crystal, though it may grow in another, or be amorphous.", "series": ["Thermal ALD on tetragonal MoSi₂(110) with SiHCl3 and then H2, in which the metal's precursor changes", "Thermal ALD on tetragonal MoSi₂(110) from Mo(C6H6)2, in which the co-reactant changes", "Thermal ALD from Mo(C6H6)2 and SiHCl3 and then H2, in which the film or its face changes"], "conditions": "Mo(C6H6)2 at 10 Pa for 2 s, then SiHCl3 at 100 Pa for 10 s, then H2 at 100 Pa for 10 s, each followed by 5 s in vacuum.", "method": {"slab": "The slab was cut from the crystal at rev-vdW-DF2's lattice (a = 3.215, c = 7.867 Å), and is 6.8 Å thick, with its lowest 50% of atoms held and Mo and Si outermost. In rev-vdW-DF2 its surface energy is 8% above that of the lowest face that was tried, (112), at chemical potentials midway between those of the film's equilibria with its two neighbouring solids.", "dft": "Plane-wave PAW DFT in our DFT code. Each adsorbed fragment and each step was calculated alone on a slab about 11 to 14 Å wide. Learned potentials proposed poses and paths, and rev-vdW-DF2 gave the structures and the adsorbates' harmonic vibrations. r²SCAN+rVV10, optB88-vdW and RPBE are single points on those. optB88-vdW is close kin to rev-vdW-DF2, so their agreement shows little. RPBE has no dispersion, and can leave a molecule unbound on those structures, which acts as a false barrier to its landing, so its kinetics means little for bulky precursors.", "network": "The steps were listed by rule: the loss of each ligand, the scissions of small fragments, chosen transfers of H and of ligands, and the ways to volatile products. A step outside that list may be faster. A metal complex or silane that any of our cycles doses is taken only in the pose in which it lands, even where a step makes it on the face. Some have a form that is lower by 0.2 to about 2 eV, so such a step can be far too slow. A larger ligand breaks down only by the one or two routes that a rough search with the learned potential PET-MAD found easiest, and takes H in one order. That choice matters: for one Ru precursor, adding other cycles' carbon fragments cut the growth 7 to 600 times, and the precursor's own deposition thousands of times.", "rates": "Harmonic transition-state theory, on the adsorbates' own modes less a saddle's lowest, with those under 50 cm⁻¹ raised to that, and ideal gases with their full entropy. There's no tunnelling, and equivalent paths count once. Diffusion and a molecule's landing in its adsorbed state are assumed to have no barrier. An atom joins or leaves a solid, with no barrier, as a bare adatom. On a flat face a lone one usually lies well above the solid, so the last ligand may leave more easily at a real step or island. A metal atom can also do so with one of the face's O, as at a kink, and in a further run with one halogen. Either can give etching, which may or may not be real. Where DFT's layers of a compound film's own elements, or of Al or Zn, gather into islands, atoms also pass straight between those and the solids, which can speed etching as well as growth, though a step's values are a lone adatom's. Other atoms first have to leave theirs.", "simulation": "Our own mean-field rate equations, with 15 sites a nm² and nothing fitted to measurements, ran from the clean face for up to 100 cycles. Residues can go on building up for thousands, so even a growth that isn't marked as still changing may later fall, or stop. By-products never return, one with a metal, Si or B but no C or H leaves no faster than its vapour pressure in that functional allows (where it isn't also a reactant, and the calculated solids and 100 Pa of O2 can make it up; RPBE's is often many powers of ten above the others', and can give false etching), and the face keeps its structure. In a cycle, residues stay on top and block the face, and a solid that their chemical potentials favour is only noted. The precursor was also run by itself, on the steps that all its cycles on this face share, and once more with its metal's carbides, nitrides, oxides and phosphides free to grow and one atomic layer of the film within reach. Any carbon of its own can also become graphite, with no barrier, in a third such run, and in no other. In those three its own O, and its N except on a nitride, are crowded as its other fragments are. No other solid has a surface of its own, so the model can miss the growth of an oxide that ends a real window. The cycles ended sooner only where they repeated exactly, or were very slow to integrate. Any others are marked as still changing if their deposit varied by over 5% plus 0.005 atoms a nm² in the last 30, unless they swing. A swing's mean can depend on the time steps. The metal and each calculated compound of the film's two elements can grow, with no barrier to nucleation or to mixing, though a bare metal atom reaches a compound only through its pure solid, and one atomic layer of the earlier film can react in each cycle, or in the whole of a reactant's run by itself. Many windows rest on that depth. Si or B that nothing takes up stays adsorbed, so its dose limits itself by assumption. Bare foreign adatoms that are under 1e-20 a site name no solid, unless the face also holds islands of them, or bare carbon chains.", "crowding": "A fragment's binding weakens as in DFT's layers of it, or of one with the same two or more atoms other than H, and steeply beyond the densest, which a small cell can make too sharp for a large ligand. Any other, and NH3, is raised by the layer's spreading pressure times its van der Waals footprint, and if it's volatile by at most its binding. Any attraction in DFT's layers is left out, unless single atoms gather into islands. A gas with a calculated vapour pressure counts as volatile above 1e-4 Pa, a sharp switch that can itself start or stop the growth. Only this cycle's own layers lend their curves, so another cycle on this face may crowd the same fragment differently. A molecule that may lie on top of the layer takes almost no room, so one that evaporates slowly can pile up past a layer. A metal complex's saddle is raised as its reactants are, and any other by the mean of its two sides. There are no hydrogen bonds between unlike species, so NH3 and H2O are hindered too much. In 5678 of our rev-vdW-DF2 calculations of a fragment or a saddle in a layer of another, made after this rule was chosen, the mean rise was 0.52 eV, and 0.80 eV by this rule, whose mean error was 0.50 eV (77% of the rises' mean size). 40% of those layers were of O, CO, Cl or F, and 75% on pure metals. A full layer can jam, since a step's products need their whole size in it, which can give a false lack of growth. Growth can be very sensitive to those sizes: making one residue 7% smaller cut one cycle's a hundredfold, and giving fragments that differ only in H their own sizes, in place of one, moved some onsets by over 200 K, in several functionals alike. The model also assumes that H crowds only H, that bare metal atoms crowd only each other, that a co-reactant's own O, N, halogen, Si, B, Al or Zn species crowd only each other (but for O beside a halide or oxide precursor), and that all the rest crowd each other. In DFT's layers those groups do crowd each other. The assumption stands in for a real layer's defects and for reactions on top of it, so the groups' amounts can add up to more than a real face holds. One further run has a single group. Where a layer was calculated in two cells, and its lone fragment binds more strongly in the wider one than in the narrower, that gain is left out, as is any smaller repulsion."}, "checks_against_measurements": ["This model missed our pass mark against published processes (70% of each outcome right, and temperatures within 50 K, better than guessing their median and 75% in order). So did an earlier version, whose cases guided its changes. It ran at its own doses, on flat faces, and is fitted to no case, but wasn't built blind to any. Growth counted, self-limited or not, at any temperature that the paper tried, unless one foreign solid stayed favoured. The figures are rev-vdW-DF2's. Its new cases are too few for a pass. Of 6 processes that grew the metal, it grew it in 3, but all of those are just old cases with one more dose. In 6 that grew an oxide or a nitride, it grew no metal, but nothing else either. For 7 precursors, its temperatures of decomposition were a mean 219 K from the published ones (42% of the absolute temperature; +162 K with its sign), or 120 K (23%; +40 K) if their carbon can become graphite, against 85 K for guessing their median. Many of the published ones are only upper bounds, and one is disputed. On the old cases, which are no test of the changes, it grew the metal in 19 of the 24 that did (RPBE in 4, and rev-vdW-DF2 in 2 if every adsorbate crowds every other), and wrongly in 3 of the 11 that didn't. It was off by 78 K (16%; +58 K) in 18 lowest reported temperatures of growth, against 47 K for guessing, and by 267 K (50%; +255 K) in 8 of decomposition, or 126 K (24%; +37 K) with graphite, against 86 K. Temperatures outside 50 to 650 °C count as those ends, and without graphite 9 of the 15 precursors didn't decompose below 650 °C. Most of the processes that grew the metal burn the ligands of Ru, Rh or Ir, and none confirms the model's growth from a chloride, or of a silicide or an aluminide.", "The model also missed our pass mark on published processes for Co, Cu, Ni, Pt, W and four nitrides, with no silicide or aluminide among them. They were listed beforehand, but the model was then changed after runs on closely related cycles, and a few weren't calculated. In rev-vdW-DF2 it grew the metal in 13 of 15 that did (7 if every adsorbate crowds every other, and 4 in RPBE), though two of those were only a Cu precursor's own decomposition. The count stayed at 13 until more of nitrogen's steps were added, which made it 14, but that came after these results had been seen, so the gain is no test. It grew the metal in just 2 of 12 more that had been set aside as poorer tests. It grew a conducting nitride in 2 of 10 that did, and only from 450 °C. Of 28 that gave an oxide, another nitride or nothing, it wrongly grew the conductor in 11 (4 with that crowding), and nothing in 14. With O₂ or O₃ as the only co-reactant, all 12 processes of Co, Cu, Ni and W really gave oxides, but it gave the metal in 7. It was off by a mean 122 K (23% of the absolute temperature; +89 K with its sign) in 11 lowest reported temperatures of growth, most of all on the nitrides, against 79 K for guessing their median. In 11 temperatures of decomposition, many only bounds and none on Cu or Ni, it was off by 264 K (51%; +264 K), or 135 K (26%; +84 K) with graphite, against 66 K. Those figures count as 650 °C the 2 that didn't grow below that, and the 7 that didn't decompose (1 with graphite).", "Against the tabulated enthalpies of 26 whole reactions of 12 precursors (halides, carbonyls and RuO₄), for each molecule of precursor, the mean absolute error was 1.57 eV (47% of the mean size) in rev-vdW-DF2, 1.59 (47%) in r²SCAN+rVV10, 1.94 (57%) in optB88-vdW and 1.76 (52%) in RPBE. Every one was too far uphill in every method, so the methods' spread doesn't show this error. VASP repeated three of them in all but RPBE, and was a further 0.05 to 0.36 eV uphill (2% to 13% of the error). In rev-vdW-DF2, 93 differences between them of over 0.3 eV (5.1 on average) were 15% off, and 95% had the right sign. So rev-vdW-DF2 missed our pass mark (0.5 eV and 15%). For 3 that burn two precursors' ligands, the mean absolute error was 5.53 eV (8.9% of the mean size) in rev-vdW-DF2, 4.46 (7.1%) in r²SCAN+rVV10, 5.67 (9.1%) in optB88-vdW and 4.88 (7.8%) in RPBE. So rev-vdW-DF2 missed our pass mark (the same).", "Against 15 barriers of small molecules on Ru, Rh, Ir and NiAl, derived from measurements (three are those of functionals that match molecular beams, one of them RPBE), the mean absolute error was 0.41 eV (46% of the mean size) in rev-vdW-DF2, 0.50 (55%) in r²SCAN+rVV10, 0.35 (39%) in optB88-vdW and 0.16 (18%) in RPBE. On average rev-vdW-DF2 put the 7 from the gas 0.56 eV (77%) too low, the 5 splittings on the surface 0.29 eV (31%) too low and the 3 recombinations 0.28 eV (22%) too high. In rev-vdW-DF2, 29 differences between them of over 0.2 eV (0.87 on average) were 58% off, and 86% had the right sign. So rev-vdW-DF2 missed our pass mark (0.2 eV and 25%, with differences under 50% off and 85% right in sign). RPBE met it. Trends between faces are barely tested. No measured case had a halogen, a precursor or a large ligand, or was on Mo or a silicide.", "Against 9 binding energies of H, O and small molecules on Ru, Rh and Ir, derived from measurements, the mean absolute error was 0.33 eV (29% of the mean size) in rev-vdW-DF2, 0.49 (43%) in r²SCAN+rVV10, 0.33 (29%) in optB88-vdW and 0.29 (25%) in RPBE. In rev-vdW-DF2, all of them were too strong. RPBE's error is mostly that of NH₃ and two alkanes, which it binds too weakly or not at all. In rev-vdW-DF2, 7 differences between them of over 0.2 eV (0.61 on average) were 25% off, and 100% had the right sign. So rev-vdW-DF2 missed our pass mark (0.2 eV and 25%, with differences under 50% off and 85% right in sign). Trends between faces are barely tested. No measured case had a halogen, a precursor or a large ligand, or was on Mo or a compound."], "this_network": {"fragments": 82, "steps": {"with a saddle": 95, "with no saddle on their lowest proposed path": 2, "with an estimated top": 2, "dropped, since a fragment of theirs falls apart by itself": 1}, "layers": 13}, "how_steps_are_given": "Each functional's list is the reaction energy and the barrier (electronic, in eV), and log10 of the rate constant per second at 200, 300 and 400 °C. All are for the bare face, and count from reactants that lie apart, so crowding changes them. A rate is the constant times each reactant's coverage, and a landing's is for one site at its dose's pressure. The bonds and the prefactor are rev-vdW-DF2's, and the prefactor goes with the electronic barrier at 300 °C. The lists of fastest steps rank only scissions, chosen transfers and desorption, and not additions or most other reverse steps, which may be faster.", "cycle": {"simulation": "rev-vdW-DF2's at 225 °C", "outcome": "self-limited growth", "its last cycle's balance for each Mo atom, to two figures, without traces but with side reactions, which an endless supply of gas can make huge": "Mo(C6H6)2(g) + 630 SiHCl3(g) → MoSi2(s) + 2 C6H6(g) + 320 SiCl4(g) + 0.2 SiH2Cl2(g) + 310 SiCl2(g) + 310 H2(g) + 0.55 HCl(g)", "route": "One closed route along that cycle's net flows, for one unit of MoSi2. Others run beside it, so its net reaction needn't be the balance. On balance this route takes up no H2.", "net": {"reaction": "Mo(C6H6)2(g) + 8 SiHCl3(g) → MoSi2(s) + 2 C6H6(g) + 6 SiCl4(g) + 4 H2(g)", "electronic energy, and free energy at 200, 300 and 400 °C with each gas at 1 bar, in eV": {"rev-vdW-DF2": [-2.87, -4.16, -4.4, -4.63], "r²SCAN+rVV10": [-2.94, -4.23, -4.47, -4.71], "optB88-vdW": [-2.53, -3.82, -4.05, -4.29], "RPBE": [-2.6, -3.89, -4.13, -4.37]}, "agreement": "The functionals agree on the sign at 300 °C, where they differ by up to 0.42 eV, or 10% of its mean size.", "by_other_methods": {"about": "Enthalpy at 298 K, partly from measurement. The gases and the solid's free atoms are in each method, in Gaussians, with rev-vdW-DF2's vibrations. The atoms condense by their elements' measured enthalpies of sublimation (CRC Handbook, 2000), and a compound forms from its elements in rev-vdW-DF2. It has no spin–orbit coupling, whose lowering of a heavy atom would put deposition further downhill. No rate or simulation uses it. Against the tabulated enthalpies of 12 reductions of gaseous halides and oxides by H₂, the mean absolute error was 0.46 eV (20% of the mean size) in ωB97M-V, 0.55 (23%) in ωB97M(2) and 0.35 (15%) in CCSD(T). So ωB97M-V missed our pass mark (0.5 eV and 15%). On the 26 reactions by which the slabs' methods were checked, the mean absolute error was 0.72 eV (21% of the mean size) in ωB97M-V, 0.85 (25%) in ωB97M(2) and 0.32 (9.4%) in CCSD(T). On the 3 that burn ligands, the mean absolute error was 1.68 eV (2.7% of the mean size) in ωB97M-V, 1.68 (2.7%) in ωB97M(2) and 0.32 (2.1%) in CCSD(T) (on the 1 that gave a value). No scored case had Rh or Ir.", "enthalpy_at_25_°C_eV": {"CCSD(T)": -3.31, "ωB97M-V": -3.58, "ωB97M(2)": -2.78}}}, "doses": [{"dose": "Mo(C6H6)2", "sum": "Mo(C6H6)2(g) + 2 Si* → MoSi2(s) + 2 cyclo[CCCHCHCHCH]* + 2 H2(g)", "steps": [{"step": "Mo(C6H6)2(g) → Mo(C6H6)2*", "rev-vdW-DF2": [-0.92, 0.0, 3.7, 3.7, 3.6], "r²SCAN+rVV10": [-0.98, 0.0, 3.7, 3.7, 3.6], "optB88-vdW": [-0.99, 0.0, 3.7, 3.7, 3.6], "RPBE": [0.3, 0.3, -3.5, -2.7, -2.1]}, {"step": "Mo(C6H6)2* → Mo(cyclo[CCHCHCHCHCH])(C6H6)* + H*", "rev-vdW-DF2": [-1.82, 0.39, 9.9, 10.4, 10.7], "r²SCAN+rVV10": [-1.85, 0.45, 9.3, 9.9, 10.3], "optB88-vdW": [-1.84, 0.45, 9.4, 9.9, 10.3], "RPBE": [-1.15, 0.61, 7.6, 8.5, 9.1], "bonds_at_the_saddle": "C–H 1.61 Å", "log10_prefactor": 13.8}, {"step": "Mo(cyclo[CCHCHCHCHCH])(C6H6)* → Mo(C6H6)* + cyclo[CCHCHCHCHCH]*", "rev-vdW-DF2": [0.03, 0.77, 4.7, 6.1, 7.2], "r²SCAN+rVV10": [-0.02, 0.81, 4.3, 5.8, 6.9], "optB88-vdW": [0.16, 0.73, 5.2, 6.5, 7.5], "RPBE": [0.25, 0.69, 5.6, 6.9, 7.8], "bonds_at_the_saddle": "Mo–C 2.99 Å", "log10_prefactor": 13.0}, {"step": "Mo(C6H6)* → Mo(cyclo[CCHCHCHCHCH])* + H*", "rev-vdW-DF2": [0.5, 1.02, 2.9, 4.5, 5.7], "r²SCAN+rVV10": [0.57, 1.11, 2.0, 3.8, 5.0], "optB88-vdW": [0.53, 1.13, 1.7, 3.5, 4.9], "RPBE": [0.75, 1.29, 0.0, 2.2, 3.7], "bonds_at_the_saddle": "C–H 1.71 Å", "log10_prefactor": 13.5}, {"step": "Mo(cyclo[CCHCHCHCHCH])* → Mo* + cyclo[CCHCHCHCHCH]*", "note": "Its top is the highest of several saddles.", "rev-vdW-DF2": [1.34, 1.42, -1.6, 0.9, 2.7], "r²SCAN+rVV10": [1.48, 1.59, -3.4, -0.6, 1.4], "optB88-vdW": [1.34, 1.44, -1.7, 0.8, 2.6], "RPBE": [1.63, 1.81, -5.7, -2.5, -0.2], "bonds_at_the_saddle": "Mo–C 3.11 Å", "log10_prefactor": 13.4}, {"step": "cyclo[CCHCHCHCHCH]* → cyclo[CCCHCHCHCH]* + H*", "times": "2", "rev-vdW-DF2": [-0.2, 0.34, 10.5, 11.0, 11.4], "r²SCAN+rVV10": [-0.21, 0.36, 10.3, 10.8, 11.2], "optB88-vdW": [-0.32, 0.33, 10.7, 11.2, 11.5], "RPBE": [-0.47, 0.26, 11.4, 11.7, 12.0], "bonds_at_the_saddle": "C–H 1.66 Å", "log10_prefactor": 14.0}, {"step": "2 H* → H2*", "times": "2", "rev-vdW-DF2": [-0.14, 0.15, 11.0, 11.3, 11.5], "r²SCAN+rVV10": [-0.21, 0.1, 11.5, 11.7, 11.8], "optB88-vdW": [-0.1, 0.22, 10.3, 10.7, 11.0], "RPBE": [-0.2, 0.11, 11.4, 11.6, 11.8], "bonds_at_the_saddle": "H–H 1.38 Å", "log10_prefactor": 12.6}, {"step": "H2* → H2(g)", "times": "2", "rev-vdW-DF2": [0.61, 0.61, 8.6, 9.6, 10.3], "r²SCAN+rVV10": [0.69, 0.69, 7.7, 8.9, 9.7], "optB88-vdW": [0.55, 0.55, 9.3, 10.1, 10.7], "RPBE": [0.38, 0.38, 11.1, 11.6, 12.0], "log10_prefactor": 15.0}, {"step": "Mo* → Mo(s)", "reaction_energy_eV": {"rev-vdW-DF2": -1.89, "r²SCAN+rVV10": -2.04, "optB88-vdW": -1.8, "RPBE": -1.8}}, {"step": "1/2 Mo(s) + Si* → 1/2 MoSi2(s)", "times": "2", "reaction_energy_eV": {"rev-vdW-DF2": -0.36, "r²SCAN+rVV10": -0.43, "optB88-vdW": -0.25, "RPBE": -0.44}}]}, {"dose": "SiHCl3", "sum": "8 SiHCl3(g) → 6 SiCl4(g) + 4 H2(g) + 2 Si*", "steps": [{"step": "SiHCl3(g) → SiHCl3*", "times": "8", "rev-vdW-DF2": [-1.82, 0.0, 4.8, 4.8, 4.8], "r²SCAN+rVV10": [-1.82, 0.0, 4.8, 4.8, 4.8], "optB88-vdW": [-1.77, 0.0, 4.8, 4.8, 4.8], "RPBE": [-0.67, 0.0, 4.8, 4.8, 4.8]}, {"step": "SiHCl3* → SiCl3* + H*", "times": "8", "rev-vdW-DF2": [0.02, 0.16, 10.7, 11.0, 11.1], "r²SCAN+rVV10": [0.17, 0.23, 10.0, 10.4, 10.6], "optB88-vdW": [0.01, 0.16, 10.7, 10.9, 11.1], "RPBE": [0.16, 0.21, 10.2, 10.5, 10.8], "bonds_at_the_saddle": "Si–H 2.70 Å", "log10_prefactor": 12.3}, {"step": "SiCl3* → SiCl2* + Cl*", "times": "2", "rev-vdW-DF2": [-0.19, 0.05, 12.5, 12.6, 12.7], "r²SCAN+rVV10": [-0.36, 0.0, 13.0, 13.0, 13.0], "optB88-vdW": [-0.2, 0.01, 12.9, 12.9, 13.0], "RPBE": [-0.32, 0.0, 13.0, 13.1, 13.1], "bonds_at_the_saddle": "Si–Cl 2.83 Å", "log10_prefactor": 13.0}, {"step": "SiCl2* → SiCl* + Cl*", "times": "2", "rev-vdW-DF2": [-0.3, 0.13, 11.4, 11.7, 11.8], "r²SCAN+rVV10": [-0.27, 0.17, 11.0, 11.3, 11.5], "optB88-vdW": [-0.32, 0.12, 11.5, 11.7, 11.9], "RPBE": [-0.35, 0.15, 11.2, 11.5, 11.7], "bonds_at_the_saddle": "Cl–Si 2.73 Å", "log10_prefactor": 12.8}, {"step": "SiCl* → Cl* + Si*", "times": "2", "rev-vdW-DF2": [-0.42, 0.04, 11.9, 12.0, 12.0], "r²SCAN+rVV10": [-0.35, 0.18, 10.4, 10.7, 11.0], "optB88-vdW": [-0.45, 0.02, 12.1, 12.1, 12.2], "RPBE": [-0.19, 0.29, 9.3, 9.8, 10.2], "bonds_at_the_saddle": "Si–Cl 2.66 Å", "log10_prefactor": 12.3}, {"step": "SiCl3* + Cl* → SiCl4*", "times": "6", "rev-vdW-DF2": [0.46, 0.75, 4.3, 5.7, 6.7], "r²SCAN+rVV10": [0.47, 0.72, 4.6, 5.9, 6.9], "optB88-vdW": [0.45, 0.73, 4.5, 5.9, 6.9], "RPBE": [0.51, 0.75, 4.3, 5.7, 6.7], "bonds_at_the_saddle": "Si–Cl 4.05 Å", "log10_prefactor": 12.3}, {"step": "SiCl4* → SiCl4(g)", "times": "6", "rev-vdW-DF2": [1.82, 1.82, -3.1, 0.2, 2.4], "r²SCAN+rVV10": [1.62, 1.62, -0.9, 1.9, 3.9], "optB88-vdW": [1.85, 1.85, -3.3, -0.1, 2.2], "RPBE": [0.37, 0.37, 12.5, 13.0, 13.1], "log10_prefactor": 16.2}, {"step": "2 H* → H2*", "times": "4", "values": "as above"}, {"step": "H2* → H2(g)", "times": "4", "values": "as above"}]}, {"dose": "H2", "sum": "2 cyclo[CCCHCHCHCH]* + 2 H2(g) → 2 C6H6(g)", "steps": [{"step": "H2(g) → H2*", "times": "2", "rev-vdW-DF2": [-0.61, 0.0, 5.8, 5.7, 5.7], "r²SCAN+rVV10": [-0.69, 0.0, 5.8, 5.7, 5.7], "optB88-vdW": [-0.55, 0.0, 5.8, 5.7, 5.7], "RPBE": [-0.38, 0.0, 5.8, 5.7, 5.7]}, {"step": "H2* → 2 H*", "times": "2", "rev-vdW-DF2": [0.14, 0.29, 10.7, 11.1, 11.4], "r²SCAN+rVV10": [0.21, 0.31, 10.4, 10.9, 11.2], "optB88-vdW": [0.1, 0.32, 10.4, 10.8, 11.2], "RPBE": [0.2, 0.31, 10.5, 10.9, 11.2], "bonds_at_the_saddle": "H–H 1.38 Å", "log10_prefactor": 13.6}, {"step": "cyclo[CCCHCHCHCH]* + H* → cyclo[CCHCHCHCHCH]*", "times": "2", "rev-vdW-DF2": [0.2, 0.54, 6.9, 7.9, 8.6], "r²SCAN+rVV10": [0.21, 0.57, 6.6, 7.6, 8.4], "optB88-vdW": [0.32, 0.64, 5.8, 7.0, 7.8], "RPBE": [0.47, 0.73, 4.8, 6.2, 7.1], "bonds_at_the_saddle": "C–H 1.66 Å", "log10_prefactor": 12.6}, {"step": "cyclo[CCHCHCHCHCH]* + H* → C6H6*", "times": "2", "rev-vdW-DF2": [-0.12, 0.6, 5.9, 7.1, 7.9], "r²SCAN+rVV10": [-0.13, 0.68, 5.1, 6.4, 7.3], "optB88-vdW": [-0.31, 0.61, 5.8, 7.0, 7.8], "RPBE": [-0.61, 0.61, 5.8, 7.0, 7.8], "bonds_at_the_saddle": "C–H 1.78 Å", "log10_prefactor": 12.4}, {"step": "C6H6* → C6H6(g)", "times": "2", "rev-vdW-DF2": [0.77, 0.77, 7.8, 9.1, 9.9], "r²SCAN+rVV10": [0.81, 0.81, 7.4, 8.7, 9.6], "optB88-vdW": [0.82, 0.82, 7.3, 8.6, 9.6], "RPBE": [-0.3, 0.0, 13.0, 13.1, 13.1], "log10_prefactor": 15.9}]}]}, "competing_reactions": {"fastest_steps_of_each_reactant_and_ligand": {"Mo(C6H6)2*": [{"step": "Mo(C6H6)2* → Mo(cyclo[CCHCHCHCHCH])(C6H6)* + H*", "values": "as above"}, {"step": "Mo(C6H6)2* → Mo(C6H6)2(g)", "rev-vdW-DF2": [0.92, 0.92, 7.2, 8.7, 9.7], "r²SCAN+rVV10": [0.98, 0.98, 6.6, 8.2, 9.3], "optB88-vdW": [0.99, 0.99, 6.4, 8.1, 9.2], "RPBE": [-0.3, 0.0, 13.0, 13.1, 13.1], "log10_prefactor": 16.8}, {"step": "Mo(C6H6)2* → Mo(C6H6)* + C6H6*", "note": "Its top is the highest of several saddles.", "rev-vdW-DF2": [-1.92, 1.25, 0.1, 2.2, 3.8], "r²SCAN+rVV10": [-2.0, 1.39, -1.3, 1.1, 2.7], "optB88-vdW": [-1.98, 1.3, -0.5, 1.8, 3.4], "RPBE": [-1.5, 1.9, -6.8, -3.5, -1.1], "bonds_at_the_saddle": "Mo–C 2.33 Å", "log10_prefactor": 13.3}], "SiHCl3*": [{"step": "SiHCl3* → SiHCl2* + Cl*", "rev-vdW-DF2": [-0.27, 0.19, 10.8, 11.1, 11.4], "r²SCAN+rVV10": [-0.12, 0.21, 10.5, 10.9, 11.2], "optB88-vdW": [-0.31, 0.18, 10.9, 11.3, 11.5], "RPBE": [-0.05, 0.2, 10.7, 11.1, 11.3], "bonds_at_the_saddle": "Cl–Si 3.35 Å", "log10_prefactor": 12.8}, {"step": "SiHCl3* → SiCl3* + H*", "values": "as above"}, {"step": "SiHCl3* → SiHCl3(g)", "rev-vdW-DF2": [1.82, 1.82, -2.5, 0.8, 3.0], "r²SCAN+rVV10": [1.82, 1.82, -2.5, 0.8, 3.1], "optB88-vdW": [1.77, 1.77, -1.9, 1.2, 3.4], "RPBE": [0.67, 0.67, 9.8, 10.9, 11.7], "log10_prefactor": 16.8}], "H2*": [{"step": "H2* → 2 H*", "values": "as above"}, {"step": "H2* → H2(g)", "values": "as above"}], "C6H6*": [{"step": "C6H6* → C6H6(g)", "values": "as above"}, {"step": "C6H6* → cyclo[CCHCHCHCHCH]* + H*", "rev-vdW-DF2": [0.12, 0.72, 6.0, 7.0, 7.6], "r²SCAN+rVV10": [0.13, 0.8, 5.1, 6.2, 7.0], "optB88-vdW": [0.31, 0.92, 3.9, 5.2, 6.2], "RPBE": [0.61, 1.22, 0.7, 2.6, 3.9], "bonds_at_the_saddle": "C–H 1.78 Å", "log10_prefactor": 13.3}]}, "the_precursor_alone": {"about": "One dose and purge of the precursor on the clean face at 400 °C, in rev-vdW-DF2's simulation.", "gases_given_off_less_taken_up_per_nm2": {"H2(g)": 4.9, "Mo(C6H6)2(g)": -1.9}, "left_on_each_nm2": {"CCHCHCCHC*": 2.1, "cyclo[CCCHCHCHCH]*": 1.7, "Si*": 0.87}, "one_of_its_routes": "3/7 MoSi2(s) + Mo(C6H6)2(g) → 2/7 Mo5Si3(s) + 2 cyclo[CCCHCHCHCH]* + 2 H2(g)", "steps": [{"step": "Mo(C6H6)2(g) → Mo(C6H6)2*", "values": "as above"}, {"step": "Mo(C6H6)2* → Mo(cyclo[CCHCHCHCHCH])(C6H6)* + H*", "values": "as above"}, {"step": "Mo(cyclo[CCHCHCHCHCH])(C6H6)* → Mo(C6H6)* + cyclo[CCHCHCHCHCH]*", "values": "as above"}, {"step": "Mo(C6H6)* → Mo(cyclo[CCHCHCHCHCH])* + H*", "values": "as above"}, {"step": "Mo(cyclo[CCHCHCHCHCH])* → Mo* + cyclo[CCHCHCHCHCH]*", "values": "as above"}, {"step": "cyclo[CCHCHCHCHCH]* → cyclo[CCCHCHCHCH]* + H*", "times": "2", "values": "as above"}, {"step": "2 H* → H2*", "times": "2", "values": "as above"}, {"step": "H2* → H2(g)", "times": "2", "values": "as above"}, {"step": "Mo* → Mo(s)", "values": "as above"}, {"step": "5/7 MoSi2(s) → 1/7 Mo5Si3(s) + Si*", "times": "3/5", "reaction_energy_eV": {"rev-vdW-DF2": 0.23, "r²SCAN+rVV10": 0.28, "optB88-vdW": 0.11, "RPBE": 0.3}}, {"step": "5/3 Mo(s) + Si* → 1/3 Mo5Si3(s)", "times": "3/5", "reaction_energy_eV": {"rev-vdW-DF2": -0.68, "r²SCAN+rVV10": -0.79, "optB88-vdW": -0.56, "RPBE": -0.77}}]}, "by_thermodynamics": {"about": "Each reactant's most favourable overall reaction by itself or with the film, whatever its rate, among the calculated solids and this network's gases, by rev-vdW-DF2's free energy at 300 °C.", "Mo(C6H6)2": {"reaction": "8/3 MoSi2(s) + Mo(C6H6)2(g) → 11/3 MoC(s) + 16/3 SiC(s) + 3 CH4(g)", "electronic energy, and free energy at 200, 300 and 400 °C with each gas at 1 bar, in eV": {"rev-vdW-DF2": [-5.93, -7.23, -7.42, -7.61], "r²SCAN+rVV10": [-6.38, -7.68, -7.87, -8.06], "optB88-vdW": [-6.71, -8.01, -8.2, -8.39], "RPBE": [-3.21, -4.51, -4.71, -4.9]}, "agreement": "The functionals agree on the sign at 300 °C, where they differ by up to 3.49 eV, or 50% of its mean size."}, "SiHCl3": {"reaction": "SiHCl3(g) → 1/4 Si(s) + 3/4 SiCl4(g) + 1/2 H2(g)", "electronic energy, and free energy at 200, 300 and 400 °C with each gas at 1 bar, in eV": {"rev-vdW-DF2": [-0.01, -0.08, -0.09, -0.1], "r²SCAN+rVV10": [0.0, -0.07, -0.08, -0.09], "optB88-vdW": [0.0, -0.06, -0.07, -0.09], "RPBE": [0.08, 0.01, 0.0, -0.01]}, "agreement": "The functionals disagree on the sign at 300 °C, where they differ by up to 0.09 eV."}, "H2": "none"}, "decomposition_in_the_gas": {"method": "Single points in Gaussian bases in our DFT code, on PBE0-D3(BJ) structures, for the single steps that a search with the learned potential OrbMol-v2 found likeliest. Saddles have transition-state theory's rates, and bonds that break without one a ceiling, from rejoining at every collision. The rates are for 10 Pa of the vapour in 100 Pa of N2, and are forward ones alone, so less is lost where the products rejoin. Surfaces, chains and routes of several steps aren't counted, and can be far faster. Against 5 measured rates of silanes' and aluminium alkyls' eliminations at high pressure, the rates were off by a mean factor of 18.1 in ωB97M-V, 19.8 in PBE0-D3(BJ) and 86.0 in r²SCAN-D4. As free-energy barriers, in ωB97M-V, 8 differences between them of over 0.2 eV (0.68 on average) were 29% off, and 100% had the right sign. So ωB97M-V missed our pass mark (tenfold, with differences under 50% off and 85% right in sign). No transition metal's rate was checked, nor the slowing at low pressure. These rates aren't in the simulation.", "Mo(C6H6)2": {"fastest_at_400_°C": "Mo(C6H6)2 → Mo(C6H6) + C6H6", "doubts": ["Some of these results are doubtful; see the notes after them."], "log10 of a ceiling on the calculated channels' forward rate per second at 200, 300 and 400 °C": {"ωB97M-V": [-17.1, -10.8, -6.5], "PBE0-D3(BJ)": [-18.5, -12.0, -7.5], "r²SCAN-D4": [-19.0, -12.4, -7.8], "ωB97M(2)": [-22.4, -15.2, -10.2], "CCSD(T)": [-21.3, -14.3, -9.4]}, "notes_on_the_results": {"doubts": ["ωB97M-V's energy of Mo(C6H6)2 → Mo(C6H6) + C6H6 is 38 kJ/mol below CCSD(T)'s 370 (both electronic), so the main value is unsure."]}}, "SiHCl3": {"fastest_at_400_°C": "SiHCl3 → SiCl2 + HCl", "log10 of the calculated channels' forward rate per second at 200, 300 and 400 °C": {"ωB97M-V": [-18.0, -12.5, -8.6], "PBE0-D3(BJ)": [-16.2, -11.0, -7.4], "r²SCAN-D4": [-15.6, -10.5, -7.0], "ωB97M(2)": [-18.8, -13.1, -9.2], "CCSD(T)": [-18.4, -12.8, -8.9]}}, "H2": {"fastest_at_400_°C": "H2 → 2 H", "log10 of a ceiling on the calculated channels' forward rate per second at 200, 300 and 400 °C": {"ωB97M-V": [-39.8, -31.6, -25.8], "PBE0-D3(BJ)": [-38.0, -30.1, -24.5], "r²SCAN-D4": [-39.4, -31.3, -25.6], "ωB97M(2)": [-39.8, -31.6, -25.8], "CCSD(T)": [-40.2, -31.9, -26.1]}}}}, "simulated_growth": {"about": "Simulated every 25 °C. Growth is the metal's atoms a nm² in the last cycle, and counts from 0.15. It's unlimited, as in chemical vapour deposition, if it's over 30 or if a dose of the precursor by itself still deposits over a quarter as much after 200 to 1,900 s of it, on the shared steps, which lack any traps or routes that this cycle's add. That deposit may then still be changing, by tenfold or more. What one reactant deposits otherwise is named at about that share, and etching is a net loss of the metal. Such rates assume an endless supply of gas. Self-limited growth needn't be saturated, since the cycle may clear the residues that stop a reactant by itself. A window is where growth is self-limited, the metal's share of the deposit is within 9 at.% of the film's, the precursor doesn't go on depositing with its residues, and no foreign solid is named. One is named only if it's favoured at the end of every dose (in unlimited growth, of the precursor's), among the elements and the incomplete set of compounds, nearly all binary, that were calculated. The face also has to hold over one atom a nm² of each of its foreign elements, even if only in whole ligands, so a solid may be favoured within a window too. Of several, the one that gains most for each of its atoms is named, though another may be more stable. All four functionals put every checked deposition from a halide, a carbonyl or RuO4 too far uphill, by about half of its enthalpy's mean size, so a lack of growth, or etching, may be false even where they agree.", "doubt": "The precursor's carbon has no sink in the model's main runs, so any that stays shuts the face, and limits the growth by assumption. A lack of deposition by the precursor alone, or a window's upper end, is therefore no sign that it's stable. In the other limit, if its carbon can also become graphite with no barrier, which may be too easy, the precursor alone first goes on depositing at 475 °C in rev-vdW-DF2. Only bare C atoms and chains become graphite, so any other fragments can jam the face, and delay that by over 100 K. ", "rev-vdW-DF2": {"outcomes": {"50 to 150 °C": "no growth of MoSi2", "175 to 275 °C": "self-limited growth", "300 to 325 °C": "self-limited growth, with solid SiC favoured", "350 °C": "self-limited growth, with solid C favoured", "375 to 525 °C": "no growth of MoSi2, with solid C favoured", "550 to 650 °C": "self-limited growth, with solid C favoured"}, "°C": [100, 150, 200, 250, 300, 350, 400], "Mo in a cycle": [0, 0.037, 0.83, 1.7, 1.5, 0.22, 0], "Si in a cycle": [0, 0.073, 1.6, 3.3, 3.1, 0.44, 0], "Mo from the precursor alone, with no sink for its carbon": [0, 0.0055, 0, 0, 0, 0, 0], "Mo from the precursor alone, if its residues can form solids, and its carbon graphite, with no barrier": [0, 0.0055, 0, 0, 0, 0, 0], "still_changing_in_the_last_cycle": "350 and 500 °C", "C left in broken ligands by its first dose": [18, 20, 20, 22, 23, 23, 23], "at_150_°C_where_the_cycles_give_no_growth": {"left_on_each_nm2": {"Si*": 12, "Mo(cyclo[CCHCHCHCHCH])*": 2.5, "SiCl*": 0.51, "Cl*": 0.16}, "most_limiting_step": "Mo(cyclo[CCHCHCHCHCH])* → Mo* + cyclo[CCHCHCHCHCH]*, in the dose and purge of SiHCl3. Its barrier on the bare face is 1.42 eV. Made ten times faster both ways, it raises the growth a few cycles later from 0.037 to 0.25, the most of 16 tried that pile up no residue. Over the last 20 of 200 more cycles the mean growth is 0.24 with that haste, and 0.037 without. It makes a bare adatom, which real growth may not need."}}, "r²SCAN+rVV10": {"outcomes": {"50 to 200 °C": "no growth of MoSi2", "225 to 325 °C": "self-limited growth", "350 to 400 °C": "self-limited growth, with solid SiC favoured", "425 to 450 °C": "no growth of MoSi2, with solid SiC favoured", "475 to 500 °C": "no growth of MoSi2, with solid C favoured", "525 to 575 °C": "no growth of MoSi2, with solid SiC favoured", "600 to 625 °C": "self-limited growth, with solid SiC favoured", "650 °C": "self-limited growth, with solid C favoured"}, "°C": [100, 150, 200, 250, 300, 350, 400], "Mo in a cycle": [0, 0, 0.029, 0.53, 1.4, 1.4, 0.46], "Si in a cycle": [0, 0, 0.059, 1.1, 2.7, 2.8, 0.92], "Mo from the precursor alone, with no sink for its carbon": [0, 0, 0, 0.011, 0, 0, 0], "Mo from the precursor alone, if its residues can form solids, and its carbon graphite, with no barrier": [0, 0, 0, 0.011, 0, 0, 0], "C left in broken ligands by its first dose": [13, 18, 20, 20, 21, 23, 23], "at_200_°C_where_the_cycles_give_no_growth": {"left_on_each_nm2": {"Si*": 13, "Mo(cyclo[CCHCHCHCHCH])*": 2.4, "SiCl*": 0.4, "cyclo[CCCHCHCHCH]*": 0.22}, "most_limiting_step": "Mo(cyclo[CCHCHCHCHCH])* → Mo* + cyclo[CCHCHCHCHCH]*, in the dose and purge of SiHCl3. Its barrier on the bare face is 1.59 eV. Made ten times faster both ways, it raises the growth a few cycles later from 0.029 to 0.2, the most of 19 tried that pile up no residue. Over the last 20 of 200 more cycles the mean growth is 0.18 with that haste, and 0.029 without. It makes a bare adatom, which real growth may not need."}}, "optB88-vdW": {"outcomes": {"50 to 125 °C": "no growth of MoSi2", "150 to 225 °C": "no growth of MoSi2, with solid SiC favoured", "250 to 325 °C": "self-limited growth, with solid SiC favoured", "350 to 525 °C": "no growth of MoSi2, with solid C favoured", "550 to 600 °C": "self-limited growth, with solid C favoured", "625 to 650 °C": "self-limited growth, with solid SiC favoured"}, "°C": [100, 150, 200, 250, 300, 350, 400], "Mo in a cycle": [0, 0.011, 0.07, 0.23, 0.55, 0, 0], "Si in a cycle": [0, 0.022, 0.14, 0.46, 1.1, 0, 0], "Mo from the precursor alone, with no sink for its carbon": [0, 0, 0.0072, 0, 0, 0, 0], "Mo from the precursor alone, if its residues can form solids, and its carbon graphite, with no barrier": [0, 0, 0.0072, 0, 0, 0, 0], "still_changing_in_the_last_cycle": "325 to 350 °C", "earlier_cycles_that_did_grow_where_the_last_doesn't,_if_ten_or_more": {"350 °C": 30}, "C left in broken ligands by its first dose": [13, 20, 20, 21, 23, 23, 23], "at_225_°C_where_the_cycles_give_no_growth": {"left_on_each_nm2": {"Si*": 11, "cyclo[CCCHCHCHCH]*": 3.5, "SiCl*": 0.32, "Cl*": 0.17}, "most_limiting_step": "cyclo[CCHCHCHCHCH]* + H* → C6H6*, in the dose and purge of H2. Its barrier on the bare face is 0.61 eV. Made ten times faster both ways, it raises the growth a few cycles later from 0.13 to 0.88, the most of 23 tried that pile up no residue. Over the last 20 of 200 more cycles the mean growth is 0.88 with that haste, and 0.13 without."}}, "RPBE": {"outcomes": {"50 to 400 °C": "no growth of MoSi2", "425 to 650 °C": "etching; a dose converts or removes nearly all of the main solid within reach, so the amounts may depend on that assumed depth"}, "°C": [100, 150, 200, 250, 300, 350, 400], "Mo in a cycle": [0, 0, 0, 0, 0, 0, -0.13], "Si in a cycle": [0, 0, 0, 0, 0, 0, -0.26], "Mo from the precursor alone, with no sink for its carbon": [0, 0, 0, 0, 0, 0, 0], "Mo from the precursor alone, if its residues can form solids, and its carbon graphite, with no barrier": [0, 0, 0, 0, 0, 0, 0], "C left in broken ligands by its first dose": [0, 0, 0, 0, 0, 0, 0], "at_400_°C_where_the_cycles_give_no_growth": {"left_on_each_nm2": {}}}, "rev-vdW-DF2, if every adsorbate crowds every other": {"50 to 200 °C": "no growth of MoSi2", "225 °C": "no growth of MoSi2, with solid SiC favoured", "250 to 300 °C": "self-limited growth", "325 °C": "self-limited growth, with solid SiC favoured", "350 to 550 °C": "no growth of MoSi2, with solid C favoured", "575 °C": "self-limited growth, off the film's composition, with solid C favoured", "600 °C": "no growth of MoSi2, with solid C favoured", "625 °C": "etching, with solid C favoured", "650 °C": "etching, with solid C favoured; a dose converts or removes nearly all of the main solid within reach, so the amounts may depend on that assumed depth"}, "rev-vdW-DF2, if a metal atom can join or leave the film with one halogen, as at a kink": {"50 to 150 °C": "no growth of MoSi2", "175 to 275 °C": "self-limited growth", "300 to 325 °C": "self-limited growth, with solid SiC favoured", "350 °C": "self-limited growth, with solid C favoured", "375 to 525 °C": "no growth of MoSi2, with solid C favoured", "550 to 650 °C": "self-limited growth, with solid C favoured"}}, "one_simulated_cycle": {"about": "Cycle 100 of rev-vdW-DF2's simulation at 225 °C, on each nm². Only the largest amounts are given.", "doses": [{"dose": "Mo(C6H6)2", "gases_given_off_less_taken_up": {"H2(g)": 2.6, "Mo(C6H6)2(g)": -1.4}, "left_after_its_purge": {"Si*": 10, "cyclo[CCCHCHCHCH]*": 2.9, "Mo(cyclo[CCHCHCHCHCH])*": 0.6}, "change_in_solids": {"MoSi2(s)": 0.91}}, {"dose": "SiHCl3", "gases_given_off_less_taken_up": {"SiHCl3(g)": -910, "SiCl4(g)": 460, "H2(g)": 460, "SiCl2(g)": 450, "SiH2Cl2(g)": 0.28}, "left_after_its_purge": {"Si*": 11, "cyclo[CCCHCHCHCH]*": 3.4, "SiCl*": 0.57, "Cl*": 0.27, "Mo(cyclo[CCHCHCHCHCH])*": 0.1}, "change_in_solids": {"MoSi2(s)": 0.5}}, {"dose": "H2", "gases_given_off_less_taken_up": {"H2(g)": -3.3, "C6H6(g)": 2.9, "HCl(g)": 0.81}, "left_after_its_purge": {"Si*": 12, "cyclo[CCCHCHCHCH]*": 0.5, "Mo(cyclo[CCHCHCHCHCH])*": 0.054}, "change_in_solids": {"MoSi2(s)": 0.051}}]}, "simulated_window_up_to_400_°C": {"rev-vdW-DF2": "175 to 275 °C", "r²SCAN+rVV10": "225 to 325 °C", "optB88-vdW": "none", "RPBE": "none", "agreement": "The functionals disagree on whether there is one.", "rev-vdW-DF2, if every adsorbate crowds every other": "250 to 300 °C", "rev-vdW-DF2, if a metal atom can join or leave the film with one halogen, as at a kink": "175 to 275 °C", "what the precursor's own deposition leaves of each window if its carbon can also become graphite with no barrier": {"rev-vdW-DF2": "175 to 275 °C", "r²SCAN+rVV10": "225 to 325 °C"}, "caveat": "Within rev-vdW-DF2's window, a long dose of the precursor by itself favours solid C. It might go on decomposing on that solid, which the model can't show, so a real window may end far lower.", "solids_within_a_cycle": "At 225 °C rev-vdW-DF2 favours solid C after Mo(C6H6)2, by 1.07 eV an atom; and SiC after SiHCl3, by 0.52 eV an atom. The model keeps such atoms on top, for another dose to remove, so a real film may be less pure, or that solid.", "self-limited growth, without the window's other conditions": {"rev-vdW-DF2": "175 to 350 °C", "r²SCAN+rVV10": "225 to 400 °C", "optB88-vdW": "250 to 325 °C", "RPBE": "none"}}}